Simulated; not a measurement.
{"formula": "LaNiRhSnP", "space_group": "P4/nmm", "property": "optical response and colour of a metal", "method": {"name": "r²SCAN", "program": "dft", "known_error": "In our tests on 21 metals, its reflectance near 633 nm missed the measured one by 4 percentage points in the median, but by 19 to 28 in copper, TiN and AuAl₂, and in an earlier test by 38 in VN."}, "notes": ["The spectrum is that of independent particles, without local fields or spin–orbit coupling. The free electrons' damping isn't calculated, but taken as 0.1 eV. The transitions between bands are smeared by 0.1 eV, and their lifetimes, which would smooth peaks and dips, are left out.", "A reflectance is a flat surface's at normal incidence, and the colour is that of its mirror reflection in daylight. They and ε are means over polarisations. The film is free-standing and has that mean ε, and the sunlight is AM1.5G. The sphere is far smaller than the wavelength, and a value for a range is a mean over photon energy.", "r²SCAN misplaces the f levels of La, so the transitions from or to them are unreliable.", "The lowest plasmon is taken as the first energy at which ε₁ rises through zero with an ε₂ under 2, or under 5 if that zero is sharp. The strongest peak of energy loss can lie far higher. Over 8 eV ε₁ often grazes zero, so the plasmon can be many eV wide, and another zero could have counted. Its energy hasn't been tested against measurement."], "values": {"unscreened_plasma_energy_of_free_electrons_eV": 3.53, "polarisation_of_plasmon_and_onset": "none, as they are those of the mean ε", "lowest_plasmon_eV": 15.39, "interband_onset_eV": null, "reflectance_percent": {"450 nm": 42, "550 nm": 49, "633 nm": 50, "650 nm": 50}, "permittivity_at_633_nm": {"ε1": 3.2, "ε2": 19}, "interband_ε2": {"0.5 eV": 25, "0.75 eV": 21, "1 eV": 24, "1.25 eV": 25, "1.5 eV": 23, "2 eV": 19, "3 eV": 13, "5 eV": 10}, "colour_CIELAB": {"L*": 75, "a*": -1, "b*": 7, "C*": 7}, "sunlight_absorbed_by_an_opaque_piece_percent": 49, "daylight_through_a_10_nm_film_percent": 27, "width_of_hyperbolic_range_eV": 0.0, "absorption_of_a_small_sphere_in_water_um2_per_um3": {"400 to 700 nm": 15, "700 to 1350 nm": 5.1}, "mean_interband_ε2_from_800_to_2500_nm": 23}, "structure": {"origin_choice": 2, "cell": {"a": 4.158, "c": 10.436}, "sites": [["La", "2c", 0.25, 0.25, 0.2339], ["Ni", "2c", 0.25, 0.25, 0.6574], ["Rh", "2a", 0.75, 0.25, 0], ["Sn", "2b", 0.75, 0.25, 0.5], ["P", "2c", 0.25, 0.25, 0.8692]], "relaxed_in": "r²SCAN", "starting_structure": "a calculated one from the Open Quantum Materials Database"}, "ground_state": {"method": "r²SCAN", "program": "dft", "energy_above_hull_meV_per_atom": 26, "magnetic_order": "none"}, "notes_on_the_results": {"notes": ["The free electrons' plasma energy is 3.53 eV (3.5 across c and 3.6 along c). The mean ε₁ first rises through zero at 0.70 eV, but with an ε₂ of 24 that is too damped to count as a plasmon. The lowest zero that is sharp, or has little loss, is the plasmon at 15.39 eV.", "Up to 8 eV, the mean ε₂ of the transitions between bands has local peaks of 25 at 1.2 eV and 8.5 at 6.5 eV. It is already over 1 at 0.3 eV, the lowest energy that is looked at, so no onset is given. A clear window, in which it stays under 1 just above the plasmon, is looked for only where the plasmon lies under 5 eV.", "At 633 nm, by axis, ε is 2.7 + 23i across c and 4.2 + 12i along c. Depending on the polarisation, it reflects 54% across c and 41% along c, a contrast of 13 points.", "The absorption of a small sphere of it in water has no strong, clear peak between 0.5 and 5 eV, but rises to 50 μm² per μm³ by 5 eV. The sphere's plasmon needs ε₁ near −3.5 and a small ε₂.", "From 4.25 eV to 5.15 eV, ε₁ is negative for one polarisation and positive for another, and that is the widest of several such stretches. But to count as hyperbolic it has to be larger in size than ε₂ in both, and no such range is 0.05 eV wide. Within that stretch it comes nearest at 4.72 eV, where ε is −1.5 + 9.5i across c and 3.6 + 12i along c."]}, "run_times": {"this_property": ["r²SCAN single point with independent-particle optics (10 atoms, 384 k-points, 192-point k-mesh for the optics, 164 bands, k·p interpolation between the k-points): 1.9 min on 4 vCPUs (AMD EPYC)."]}}